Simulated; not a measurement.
{"formula": "SnRuSe", "space_group": "P2_1/c", "property": "relaxed structure and formation energy", "method": {"name": "r²SCAN", "program": "dft", "known_error": "On compounds other than oxides and halides in our tests, it missed measured formation enthalpies by 0.06 eV per atom and volumes by 1.6% on average. Its competing phases and elements may have used any of our builds. Put on one zero, their energies agreed within 0.13 meV per atom in nine of ten, but about one magnetic run in fifty ended in another state."}, "notes": ["A learned potential took the relaxation's first steps, and DFT finished it. No distortion of lower symmetry was looked for, except any that an order of spins or orbitals brings, so the crystal may be unstable against one.", "The values with spin–orbit coupling rest on a further run, with no atom moved. All the others leave it out.", "The hull is built from a list of measured and predicted phases of these elements, in the same method. Most of those were relaxed by a learned potential and then loosely by DFT, which in a few left the potential's cell as it was.", "In our tests the cohesive energies of 22 transition metals missed by 0.4 eV per atom on average, and a compound carries its elements' errors in proportion.", "The states at the Fermi level are averaged over about 0.1 eV.", "Our list of phases has no other structure of this formula, so none was compared."], "values": {"formation_energy_eV_per_atom": -0.255, "energy_above_hull_meV_per_atom": 88, "cohesive_energy_eV_per_atom": 4.28, "band_gap_eV": 0.0, "states_at_fermi_level_per_eV_per_atom": 0.69, "unenhanced_sommerfeld_coefficient_mJ_per_K2_per_mol_of_atoms": 1.62, "density_g_per_cm3": 8.13, "volume_Å3_per_atom": 20.33, "magnetic_order": "none", "formation_energy_with_spin_orbit_eV_per_atom": -0.254, "band_gap_with_spin_orbit_eV": 0.0, "states_at_fermi_level_with_spin_orbit_per_eV_per_atom": 0.68, "dimensions_of_bonding": 3, "is_polar": false, "nearest_neighbours_Å": {"Ru–Se": 2.41, "Sn–Ru": 2.68}, "neighbours": {"Sn": "3 Ru (1 at 2.68, 1 at 2.71 and 1 at 2.76 Å), 3 Se (1 at 2.83, 1 at 3.30 and 1 at 3.48 Å) and 1 Sn at 3.25 Å [3 more Se at 3.68 to 3.73 Å]", "Ru": "3 Se (1 at 2.41, 1 at 2.43 and 1 at 2.48 Å), 3 Sn (1 at 2.68, 1 at 2.71 and 1 at 2.76 Å) and 1 Ru at 2.78 Å", "Se": "3 Ru (1 at 2.41, 1 at 2.43 and 1 at 2.48 Å) and 3 Sn (1 at 2.83, 1 at 3.30 and 1 at 3.48 Å)"}, "lowest_mixture_of_other_formulas": [{"formula": "RuSe2", "space_group": "Pa-3", "share_of_atoms": 0.5, "formation_energy_eV_per_atom": -0.524, "structure_is_from": "the Materials Project"}, {"formula": "Ru3Sn7", "space_group": "Im-3m", "share_of_atoms": 0.333, "formation_energy_eV_per_atom": -0.166, "structure_is_from": "the Materials Project"}, {"formula": "Ru2Sn3", "space_group": "P-4c2", "share_of_atoms": 0.167, "formation_energy_eV_per_atom": -0.151, "structure_is_from": "the Materials Project"}], "energy_above_that_mixture_meV_per_atom": 88}, "structure": {"cell": {"a": 6.462, "b": 6.33, "c": 6.465, "beta": 112.68}, "sites": [["Sn", "4e", 0.1309, 0.1391, 0.3768], ["Ru", "4e", 0.3006, 0.5077, 0.3126], ["Se", "4e", 0.3476, 0.6352, 0.6793]], "relaxed_in": "r²SCAN", "before_relaxation": {"source": "a calculated one from the Alexandria database", "space_group": "P2_1/c", "cell": {"a": 6.525, "b": 6.369, "c": 6.531, "beta": 113.43}, "sites": [["Sn", "4e", 0.1319, 0.1416, 0.3776], ["Ru", "4e", 0.3016, 0.5089, 0.3121], ["Se", "4e", 0.3465, 0.6339, 0.6792]]}}, "notes_on_the_results": {"notes": ["Through its 3 Se, Sn shares an edge with 1 Sn, and corners with 4 Sn (Sn–Se–Sn 73 to 131°) and 9 Ru. Through its 3 Se, Ru shares an edge with 1 Ru, and corners with 9 Sn and 4 Ru (Ru–Se–Ru 125 to 131°).", "The formation energy is relative to grey Sn, hcp Ru and trigonal Se.", "No lower state came from starting with parallel or opposed spins. The first, coarse run had moments, which died in the relaxation."]}, "run_times": {"relaxation_and_ground_state": ["The learned potential PET-MAD, first guess at the structure, which DFT may not use (12 atoms): 12 s on 4 vCPUs (AMD EPYC).", "r²SCAN single point, 3 runs (12 atoms): from 21 s (150 k-points, light settings) to 22 s (40 k-points, spin-polarised) on 4 vCPUs, summing to 64 s.", "r²SCAN single point, 9 runs: from 12 s (12 atoms, 150 k-points, spin-polarised, light settings) to 21 s (24 atoms, 72 k-points, spin-polarised, light settings) on 16 vCPUs (AMD EPYC), summing to 2.5 min.", "r²SCAN relaxation, 3 runs (12 atoms): from 34 s (360 k-points, 7 steps) to 48 s (180 k-points, spin-polarised, 9 steps) on 16 vCPUs (AMD EPYC), summing to 2.1 min.", "r²SCAN single point with band energies (12 atoms, 180 k-points, bands at 281 k-points): 20 s on 16 vCPUs (AMD EPYC).", "r²SCAN single point with density of states (12 atoms, 80 k-points, 640-point k-mesh for the density of states): 22 s on 16 vCPUs (AMD EPYC).", "r²SCAN+SOC single point with density of states (12 atoms, 80 k-points, 640-point k-mesh for the density of states): 56 s on 16 vCPUs (AMD EPYC).", "Together these used 1.7 vCPU-hours."]}}